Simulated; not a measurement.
{"formula": "Cu2MnGeTe2S2", "space_group": "C2", "property": "magnetocrystalline anisotropy and orbital moments", "method": {"name": "r²SCAN with spin–orbit coupling, in the projected form, by second variation", "program": "dft", "known_error": "On insulators with first-row d³ or high-spin d⁵ ions in our tests, it missed the measured anisotropy by up to 0.35 meV per magnetic atom. On eight of those in the DFT code, second variation missed by up to 0.13 meV, which was half of that crystal's measured value, and gave the wrong sign for one with a tiny anisotropy. r²SCAN has no unique form for spins that can tilt. On 60 random magnets with small cells, in the DFT code but with older PAW data and coarser k-meshes, the spin–orbit part in its multicollinear form, which we trust less, differed from the projected form's by a median of 21%, and had the other sign for 6. In the projected form, second variation came within 10% of self-consistent runs for 56 of the 58 of those that had both."}, "notes": ["These values belong to the calculated collinear order, which may well not be the real one, and another order would have others.", "In the calculated order, spins are opposed in all of the Mn–Mn pairs at 5.74 Å and in none at 5.76 Å. The real crystal's pattern can be another.", "The anisotropy is for 0 K, and includes the dipolar energy. We haven't tested the orbital moments against measurements.", "The remaining notes are on the crystal's structure and ground state.", "r²SCAN can choose the wrong magnetic order, or give one to a crystal that really has none."], "caution": "The crystal's structure or ground state is in some doubt; see the notes after the results.", "values": {"anisotropy_constant_MJ_per_m3": 0.25, "anisotropy_energy_meV_per_magnetic_atom": 0.29, "easy_axis": "[0.56 −0.05 1]", "hard_axis": "[−0.29 −0.25 1]", "direction_is_clear_of_the_known_error": false, "orbital_moments_μB": {"spins along [0.56 −0.05 1]": {"Mn": 0.021}, "spins along [−0.02 1 0.16]": {"Mn": 0.011}}}, "structure": {"cell": {"a": 12.451, "b": 5.735, "c": 5.756, "beta": 116.05}, "sites": [["Cu", "4c", 0.2496, 0, 0.3016], ["Mn", "2a", 0, 0.5437, 0], ["Ge", "2b", 0, 0.9681, 0.5], ["Te", "4c", 0.1365, 0.237, 0.8784], ["S", "4c", 0.1272, 0.7549, 0.3899]], "relaxed_in": "r²SCAN", "starting_structure": "a calculated one from the Open Quantum Materials Database"}, "ground_state": {"method": "r²SCAN", "program": "dft", "energy_above_hull_meV_per_atom": 69, "magnetic_order": "antiferromagnetic"}, "notes_on_the_results": {"notes": ["Spin–orbit coupling is added to the collinear state by second variation. In r²SCAN the spin moments within atomic spheres are Mn ±4.17 μB. Without spin–orbit coupling, and on a rough k-mesh, the gap is about 0.6 eV.", "The easiest direction comes out as [0.56 −0.05 1]. Spins along [−0.02 1 0.16] cost 0.289 meV per magnetic atom more, and along [−0.29 −0.25 1], the hardest, 0.338. The barrier between the first two is K = 0.250 MJ/m³, to within about 0.004 from the k-points and their smearing. In our tests on insulators semilocal functionals have missed by as much as this K, so which direction is easiest is in some doubt. The order has less symmetry than the crystal, and this is for the domain whose spins are reversed by the shortest step along [110] and kept by that along [1 −1 0].", "In meV per magnetic atom, the energy along [−0.02 1 0.16] less that along [0.56 −0.05 1] is made of +0.265 from spin–orbit coupling in second variation and +0.023 from the dipolar fields between the atoms (without a sample's shape). Half the change in each element's spin–orbit energy is Cu +0.000, Mn +0.150, Ge −0.001, Te +0.116, S −0.001. That splits what two elements cause together equally between them, and would add up to the first part if second order were exact.", "Orbital moments are means over a site's atoms, projected on orthogonalised (Löwdin) atomic orbitals, in second variation, and positive where parallel to the atom's spin.", "The dipolar part is summed over the spin density of the run without spin–orbit coupling. It leaves out each atom's field on itself, taking an atom to be all the points that lie nearest to it. With touching spheres as the atoms, it would be +0.022 meV per magnetic atom, in place of +0.023.", "In its projected form, r²SCAN sees the spin density only along the direction that is being tested, so a tilt of the spins away from that direction has no exchange field.", "The finest k-mesh has 480 points, with a smearing of 0.05 eV. The directions are compared by their free energies at that smearing. The PAW data and the cutoff, of 528 eV, are the defaults of the DFT code.", "The remaining notes are on the crystal's structure and ground state.", "Without a U, the gap in r²SCAN of a compound with moments on an open d shell can be several times too narrow."]}, "run_times": {"this_property": ["r²SCAN single point (16 atoms, 60 k-points, spin-polarised): 58 s on 8 vCPUs (Intel Xeon).", "NumPy and SciPy, dipolar sum over the spin density: 9 s on 8 vCPUs (Intel Xeon).", "r²SCAN single point with force-theorem magnetic anisotropy, continued from the converged state (16 atoms, 60 k-points, 480-point k-mesh for the non-self-consistent bands, spin-polarised): 18 min on 8 vCPUs (Intel Xeon).", "Together these used 2.5 vCPU-hours."]}}